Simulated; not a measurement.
{"formula": "Ta6AlSn", "space_group": "Pm-3", "property": "relaxed structure and formation energy", "method": {"name": "r²SCAN", "program": "dft", "known_error": "On alloys and other crystals with few anions or none in our tests, it missed measured formation enthalpies by 0.05 eV per atom and volumes by 1.5% on average. Its competing phases and elements may have used any of our builds. Put on one zero, their energies agreed within 0.13 meV per atom in nine of ten, but about one magnetic run in fifty ended in another state."}, "notes": ["A learned potential took the relaxation's first steps, and DFT finished it. No distortion of lower symmetry was looked for, except any that an order of spins or orbitals brings, so the crystal may be unstable against one.", "The values with spin–orbit coupling rest on a further run, with no atom moved. All the others leave it out.", "The hull is built from a list of measured and predicted phases of these elements, in the same method. Most of those were relaxed by a learned potential and then loosely by DFT, which in a few left the potential's cell as it was.", "In our tests the cohesive energies of 22 transition metals missed by 0.4 eV per atom on average, and a compound carries its elements' errors in proportion.", "The states at the Fermi level are averaged over about 0.1 eV.", "The formation energy is relative to bcc Ta, fcc Al and grey Sn.", "Our list of phases has no other structure of this formula, so none was compared.", "r²SCAN puts grey tin, the reference for Sn, about 0.1 eV per atom too far below white tin, the metal (against the real difference in Mehl et al., arXiv:2010.07168). So a metal's formation energy can be about 0.1 eV too high for each Sn atom, as our fit to measured intermetallics also finds, with a wide scatter. That changes its energy above the hull only where elemental Sn is a competing phase."], "values": {"formation_energy_eV_per_atom": -0.109, "energy_above_hull_meV_per_atom": 61, "cohesive_energy_eV_per_atom": 6.93, "band_gap_eV": 0.0, "states_at_fermi_level_per_eV_per_atom": 1.44, "unenhanced_sommerfeld_coefficient_mJ_per_K2_per_mol_of_atoms": 3.38, "density_g_per_cm3": 14.21, "volume_Å3_per_atom": 17.99, "magnetic_order": "none", "formation_energy_with_spin_orbit_eV_per_atom": -0.114, "band_gap_with_spin_orbit_eV": 0.0, "states_at_fermi_level_with_spin_orbit_per_eV_per_atom": 1.45, "dimensions_of_bonding": 3, "is_polar": false, "nearest_neighbours_Å": {"Ta–Ta": 2.58, "Ta–Al": 2.92, "Ta–Sn": 2.94}, "neighbours": {"Ta": "10 Ta (1 at 2.58, 1 at 2.66 and 8 at 3.21 Å), 2 Al at 2.92 Å and 2 Sn at 2.94 Å", "Al": "12 Ta at 2.92 Å [icosahedron]", "Sn": "12 Ta at 2.94 Å [icosahedron]"}, "lowest_mixture_of_other_formulas": [{"formula": "Ta13Sn3", "space_group": "Pmmm", "share_of_atoms": 0.615, "formation_energy_eV_per_atom": -0.091, "structure_is_from": "our own calculations"}, {"formula": "Ta2Al", "space_group": "P4_2/mnm", "share_of_atoms": 0.375, "formation_energy_eV_per_atom": -0.302, "structure_is_from": "the Materials Project"}, {"formula": "Sn", "share_of_atoms": 0.01}], "energy_above_that_mixture_meV_per_atom": 61}, "structure": {"cell": {"a": 5.241}, "sites": [["Ta", "6f", 0.2464, 0, 0.5], ["Al", "1a", 0, 0, 0], ["Sn", "1b", 0.5, 0.5, 0.5]], "relaxed_in": "r²SCAN", "before_relaxation": {"source": "a guess, made by putting other elements into a known structure and scaling its cell", "space_group": "Pm-3", "cell": {"a": 5.261}, "sites": [["Ta", "6f", 0.2409, 0, 0.5], ["Al", "1a", 0, 0, 0], ["Sn", "1b", 0.5, 0.5, 0.5]]}}, "notes_on_the_results": {"notes": ["No lower state came from starting with parallel or opposed spins. The first, coarse run had moments, which died in the relaxation."]}, "run_times": {"relaxation_and_ground_state": ["The learned potential PET-MAD, first guess at the structure, which DFT may not use (8 atoms): 18 s on 4 vCPUs (AMD EPYC).", "r²SCAN single point, 9 runs (8 atoms): from 5 s (250 k-points, light settings) to 17 s (250 k-points, spin-polarised, light settings) on 4 vCPUs (AMD EPYC), summing to 86 s.", "r²SCAN single point, 3 runs (16 atoms, spin-polarised, light settings): from 7 s (5×5×5 k-mesh) to 11 s (128 k-points) on 16 vCPUs (AMD EPYC), summing to 26 s.", "r²SCAN relaxation, 2 runs (8 atoms, 250 k-points, spin-polarised, 5 steps): 7 to 8 s each on 16 vCPUs (AMD EPYC).", "r²SCAN single point with band energies (8 atoms, 432 k-points, bands at 100 k-points): 15 s on 4 vCPUs (AMD EPYC).", "r²SCAN single point with density of states (8 atoms, 128 k-points, 1,024-point k-mesh for the density of states): 11 s on 4 vCPUs (AMD EPYC).", "r²SCAN+SOC single point with density of states (8 atoms, 128 k-points, 1,024-point k-mesh for the density of states): 11 s on 16 vCPUs (AMD EPYC).", "Together these used 23 vCPU-minutes."]}}